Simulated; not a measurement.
{"formula": "AuO", "space_group": "C2/c", "property": "band gap", "method": {"name": "HSE06, without phonons or spin–orbit coupling, but for the values that name the coupling", "program": "dft", "known_error": "In our one test on a compound with trivalent Cu, Ag or Au, the mixed-valent AgO, HSE06's gap was a few tenths of an eV narrower than the measured one, though it often overstates other metals' gaps between d levels."}, "notes": ["HSE06's band edges were sought on its k-mesh, at points where the ground state's bands lie at or near their edges, and where its own levels pointed to a narrower gap. So a place that symmetry doesn't fix is usually taken from those bands, and is only rough.", "The change that spin–orbit coupling makes to the gap is from HSE06 made self-consistent with it.", "Coordinates of k are in the reciprocal axes of the conventional cell."], "caution": "The crystal's structure or ground state is in some doubt; see the notes after the results.", "structure": {"cell": {"a": 13.022, "b": 3.833, "c": 5.607, "beta": 113.69}, "sites": [["Au", "4a", 0, 0, 0], ["Au", "4c", 0.25, 0.25, 0], ["O", "8f", 0.1661, 0.0949, 0.627]], "relaxed_in": "r²SCAN", "starting_structure": "a calculated one from the Open Quantum Materials Database"}, "values": {"band_gap_eV": 0.11, "gap_type": "indirect", "valence_top_at": "near k = (1, 0.31, 0)", "conduction_bottom_at": "near k = (0.18, 0.17, −0.3)", "least_direct_gap_eV": 0.62, "least_direct_gap_at": "zone-boundary point k = (1, 0, 0)", "band_gap_with_spin_orbit_eV": 0.09, "least_direct_gap_with_spin_orbit_eV": 0.54}, "ground_state": {"method": "r²SCAN", "program": "dft", "energy_above_hull_meV_per_atom": 4, "band_gap_eV": 0.0, "band_gap_with_spin_orbit_eV": 0.0, "magnetic_order": "none"}, "notes_on_the_results": {"notes": ["In hindsight, the test on AgO probably shows no error of HSE06's.", "The remaining notes are on the crystal's structure and ground state.", "The ground state's bands, in r²SCAN, touch or overlap only slightly, and that functional can close a real gap."]}, "run_times": {"this_property": ["HSE06 single point with band energies, 2 runs (8 atoms, 135 k-points): 24 s (bands at 11 k-points) and 24 s (bands at 5 k-points) on 16 vCPUs (AMD EPYC).", "HSE06+SOC single point with band energies, 2 runs (8 atoms, 135 k-points): 3.7 min (bands at 4 k-points) and 3.8 min (bands at 5 k-points) on 16 vCPUs (AMD EPYC).", "Together these used 2.2 vCPU-hours."]}}